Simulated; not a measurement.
{"formula": "Co4NiPt3", "space_group": "Immm", "property": "Bader charges", "method": {"name": "r²SCAN, with Bader's analysis of the density", "program": "our DFT code", "known_error": "In our tests on over 100 crystals, our DFT code's and VASP's mean charges of an element differed by 0.01 e in the median, and by about 0.3 e at most, in perchlorates, where our DFT code's match a calculation with all the electrons."}, "notes": ["Sites are numbered by element in the order of the structure's list, and are given only where an element's atoms differ by 0.05 e or more.", "A Bader charge is not an oxidation state: in a salt it's usually smaller, and in an alloy it also counts how the atoms share the space.", "Our own script averages the atoms' charges, and gives any maximum of the density on a bond between two like atoms of a non-metal or metalloid to those atoms.", "Electrons between the atoms, as in an electride, count as an atom's unless the density has a maximum there.", "The values leave out spin–orbit coupling.", "The remaining notes are on the crystal's structure and ground state.", "r²SCAN puts the magnetic metals Cr, Fe and Co too low in energy beside many of their compounds, so one that has been made can seem unstable, most of all where that element is among its competing phases.", "r²SCAN can give a metal moments that are too large, or that the real one lacks, and can choose the wrong order."], "structure": {"cell": {"a": 3.647, "b": 3.788, "c": 14.681}, "sites": [["Co", "4i", 0, 0, 0.2505], ["Co", "4j", 0.5, 0, 0.3644], ["Ni", "2a", 0, 0, 0], ["Pt", "2c", 0.5, 0.5, 0], ["Pt", "4j", 0.5, 0, 0.1287]], "relaxed_in": "r²SCAN", "starting_structure": "a calculated one from the Alexandria database"}, "values": {"mean_charges_e": {"Co": 0.38, "Ni": 0.36, "Pt": -0.63}, "charges_of_unlike_sites_e": {"Co1": 0.32, "Co2": 0.44, "Pt1": -0.49, "Pt2": -0.7}, "mean_basin_volumes_Å3": {"Co": 10.2, "Ni": 10.2, "Pt": 16.8}}, "ground_state": {"method": "r²SCAN", "program": "our DFT code", "energy_above_hull_meV_per_atom": 20, "magnetic_order": "ferromagnetic"}, "run_times": {"this_property": ["Our DFT code, r²SCAN single point with Bader charges (8 atoms, 1,125 k-points, spin-polarised): 59 s on 16 vCPUs (AMD EPYC)."]}}